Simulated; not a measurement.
{"formula": "KCu(CO3)F", "space_group": "Pmc2_1", "property": "electronic permittivity and Born charges", "method": {"name": "HSE06 perturbation theory, with the ions held, on the structure from r²SCAN, in its magnetic order", "program": "dft", "known_error": "In our tests of HSE06 on 15 magnetic insulators, beside four in which it gave no value or didn't finish, the electronic permittivity was typically 6% from the measured one, and no crystal's mean error was much over 10%, except in two compounds of Eu, whose values were 20 and 51% too high."}, "notes": ["The indices and the reflectance, at normal incidence, hold well below the gap and above the vibrations, and the polarisability is by Clausius and Mossotti's relation. A single permittivity is a mean over directions, and the single index and the reflectance follow from the mean electronic permittivity. The principal indices are listed lowest first, and the birefringence is their spread.", "Tensors have x along a and y in the plane of a and b, and a Born tensor is that of the atom at its site's listed position, with a row for each direction of the field. An element's sites are numbered in the structure's order.", "The structure's stability wasn't tested in HSE06.", "The remaining notes are on the crystal's structure and ground state.", "r²SCAN can choose the wrong magnetic order, or give one to a crystal that really has none."], "caution": "Some of these results are doubtful; see the notes after them.", "values": {"electronic_permittivity": 2.63, "refractive_index": 1.62, "principal_refractive_indices": [1.55, 1.606, 1.702], "birefringence": 0.152, "reflectance_below_the_gap": 0.056, "electronic_polarisability_Å3_per_formula_unit": 7.54, "electronic_permittivity_tensor": [[2.4, 0, 0], [0, 2.58, 0], [0, 0, 2.9]], "born_charges_e": [{"site": "K", "mean": 1.22, "tensor": [[1.25, 0, 0], [0, 1.22, 0.01], [0, 0.03, 1.18]]}, {"site": "Cu", "mean": 2.2, "tensor": [[2.36, 0, 0], [0, 1.91, -0.3], [0, -0.31, 2.32]]}, {"site": "C", "mean": 2.19, "tensor": [[0.38, 0, 0], [0, 2.87, -0.44], [0, 0.87, 3.32]]}, {"site": "O1", "mean": -1.5, "tensor": [[-0.68, 0, 0], [0, -1.28, -0.3], [0, -0.81, -2.53]]}, {"site": "O2", "mean": -1.52, "tensor": [[-0.7, 0, 0], [0, -1.68, 0.75], [0, 0.43, -2.18]]}, {"site": "O3", "mean": -1.44, "tensor": [[-0.66, 0, 0], [0, -2.26, 0.02], [0, 0.43, -1.39]]}, {"site": "F", "mean": -1.15, "tensor": [[-1.94, 0, 0], [0, -0.79, -0.03], [0, -0.02, -0.72]]}]}, "structure": {"cell": {"a": 3.967, "b": 5.055, "c": 8.967}, "sites": [["K", "2a", 0, 0.2074, 0], ["Cu", "2b", 0.5, 0.2924, 0.3453], ["C", "2b", 0.5, 0.2836, 0.6636], ["O", "2b", 0.5, 0.1477, 0.5417], ["O", "2b", 0.5, 0.1679, 0.7884], ["O", "2b", 0.5, 0.4599, 0.1539], ["F", "2a", 0, 0.3115, 0.3503]], "relaxed_in": "r²SCAN", "starting_structure": "a measured one from the Crystallography Open Database"}, "ground_state": {"method": "r²SCAN", "program": "dft", "energy_above_hull_meV_per_atom": 0, "magnetic_order": "antiferromagnetic"}, "notes_on_the_results": {"notes": ["Where the gap without exact exchange is narrow or closed, as it is here, HSE06's electronic permittivity can be far off.", "The remaining notes are on the crystal's structure and ground state.", "Without a U, the gap in r²SCAN of a compound with moments on an open d shell can be several times too narrow."]}, "run_times": {"this_property": ["HSE06 single point (28 atoms, 24 k-points, spin-polarised): 73 s on 16 vCPUs (AMD EPYC).", "HSE06 DFPT permittivity and Born charges with their ground state (28 atoms, 24 k-points, further k-points of its own for the field's response, spin-polarised): 5.8 min on 32 vCPUs (AMD EPYC).", "Together these used 3.4 vCPU-hours."]}}